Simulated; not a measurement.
{"material": "amorphous Ag₂₂In₇Se₇₁", "nominal_atomic_percent": {"Ag": 22.0, "In": 7.0, "Se": 71.0}, "how_its_cells_were_made": "The learned potential PET-MAD-S 1.6 cooled 6 melts of about 100 atoms (starting temperature 800 to 900 K) at 6.4 to 6.9 K/ps, under 1 GPa and with its pressure corrected to DFT's, to 45% of their starting temperature, and then to 300 K in a few ps. VASP, in r²SCAN+rVV10 without spin, then relaxed each glass's atoms and volume at 0 K. The melts were cooled under a load, which was chosen to bring six trial glasses near their measured densities. So fast a quench leaves more disorder than a real glass has, and the composition may really crystallise or unmix.", "cell": "Number 2 of 6. One cell's values scatter about the glass's.", "atoms_in_the_cell": {"Ag": 23, "In": 7, "Se": 73}, "structure": {"method": "A learned potential's quench, last relaxed in r²SCAN+rVV10 by our DFT code.", "cubic_cell_side_angstrom": 13.794, "positions_angstrom": {"Ag": [[7.43, 6.17, 12.77], [7.57, 8.46, 8.88], [9.82, 10.66, 2.74], [3.01, 1.58, 9.75], [9.67, 6.37, 5.55], [3.71, 7.66, 12.54], [2.02, 10.68, 5.85], [13.67, 4.21, 10.73], [1.6, 1.08, 2.25], [1.48, 7.3, 4.03], [13.37, 8.36, 0.54], [5.19, 5.57, 5.95], [10.36, 12.4, 6.37], [12.15, 5.62, 13.74], [9.45, 7.25, 11.15], [4.65, 11.49, 9.97], [5.68, 6.93, 10.4], [1.25, 10.0, 11.2], [11.06, 1.5, 10.36], [12.12, 0.74, 0.06], [5.29, 1.87, 4.06], [2.87, 5.59, 2.12], [0.59, 0.25, 10.66]], "In": [[10.98, 10.51, 9.94], [2.26, 7.03, 9.23], [12.43, 3.22, 3.04], [6.55, 13.53, 7.37], [8.7, 0.92, 1.89], [1.29, 10.56, 2.21], [1.53, 3.68, 5.24]], "Se": [[10.13, 2.68, 6.49], [2.04, 13.18, 6.88], [2.9, 0.5, 12.26], [4.03, 0.42, 6.07], [6.83, 2.8, 1.85], [4.4, 11.13, 13.52], [0.16, 1.68, 4.4], [13.77, 7.86, 8.15], [12.85, 0.99, 8.62], [0.28, 4.65, 1.39], [7.66, 11.83, 13.47], [4.59, 9.93, 3.24], [6.8, 11.11, 8.51], [5.15, 1.8, 0.52], [0.65, 10.1, 8.53], [9.28, 0.38, 4.49], [1.38, 6.14, 11.64], [10.37, 4.65, 7.81], [10.82, 8.71, 6.22], [13.37, 3.29, 8.31], [3.76, 4.21, 4.11], [11.34, 8.61, 2.29], [5.42, 1.76, 8.58], [11.79, 5.57, 4.08], [10.23, 9.6, 12.35], [12.1, 10.66, 13.47], [4.89, 13.12, 12.09], [10.08, 7.19, 0.83], [5.83, 9.87, 5.22], [4.84, 5.94, 0.28], [6.04, 3.68, 11.76], [1.52, 2.95, 0.2], [13.75, 2.18, 12.37], [7.02, 13.57, 4.79], [13.43, 7.76, 11.8], [1.94, 8.1, 1.65], [10.24, 8.36, 8.57], [3.53, 9.05, 10.35], [11.78, 12.81, 2.82], [4.18, 9.37, 6.86], [11.3, 5.51, 11.23], [2.1, 11.23, 13.4], [7.35, 6.67, 6.95], [13.73, 12.85, 1.43], [13.56, 9.98, 4.42], [9.74, 3.69, 10.87], [8.66, 3.67, 4.86], [6.14, 7.66, 1.31], [13.01, 11.66, 11.49], [7.22, 6.84, 3.2], [3.59, 3.93, 10.88], [8.46, 3.71, 12.89], [8.33, 0.24, 12.93], [2.44, 12.82, 9.14], [12.8, 12.23, 4.86], [1.87, 3.32, 7.8], [7.28, 8.53, 11.51], [9.27, 10.23, 5.4], [4.11, 0.45, 2.2], [12.56, 11.51, 8.02], [10.71, 2.55, 1.27], [13.71, 5.84, 5.48], [10.49, 13.44, 12.07], [4.27, 5.3, 9.05], [9.23, 0.04, 8.27], [3.17, 11.78, 3.63], [6.71, 1.71, 10.57], [3.27, 7.27, 6.21], [7.76, 12.07, 2.02], [8.22, 5.13, 8.65], [9.05, 5.6, 2.23], [6.6, 3.34, 5.8], [8.64, 12.13, 9.86]]}}, "density": {"method": "The volume that VASP's r²SCAN+rVV10 gave after the learned potential's quench.", "known_error": "It was about 4% under the measured density in 32 chalcogenide glasses and films.", "g_per_cm3": 5.73}, "thermal_conductivity": {"method": "Calculated by the harmonic theory of Allen and Feldman, in r²SCAN+rVV10 without spin, by our plane-wave PAW DFT code. That relaxed the cell's atoms again at its volume, to 0.003 eV/Å, and found its force constants by perturbation theory, at 420 eV and Γ. They were interpolated to 4×4×4 wavevectors. The long-ranged forces of the Born charges are left out in this cell, where the filled and empty levels at that k-point, which may be a defect's, lie within 0.5 eV, and the levels there are smeared by 0.05 eV. A mode's diffusivity sums its couplings to the others by the heat flux, and we gave that sum's delta function a Gaussian's standard deviation of 0.34 meV, which is four spacings of the lower half of the modes. The modes have Bose–Einstein statistics, and the structure is frozen at every temperature. Anharmonicity, the long free paths of sound waves, any electrons' heat and a film's interfaces are left out.", "known_error": "It usually reads low, and it failed its check on changes. For about 35 chalcogenide glasses and films at room temperature, it gave a median of about 0.75 of the measured value, and 0.6 to 1.15 for eight in ten. Most bulk selenides read about 0.7, as did Ge₂Sb₂Te₅, the best-measured film, while one laboratory's films and two Te-rich glasses mostly read high. It followed the changes among bulk Ge–Ga–Se glasses, but among like tellurides it did worse than assuming none. Other temperatures are unchecked, and many such glasses soften or crystallise below 600 K.", "at_300_k_w_per_m_k": 0.175, "along_x_y_and_z_at_300_k_w_per_m_k": [0.183, 0.165, 0.177], "by_temperature_w_per_m_k": {"100 K": 0.162, "150 K": 0.17, "200 K": 0.173, "250 K": 0.174, "300 K": 0.175, "400 K": 0.176, "500 K": 0.176, "600 K": 0.177}}, "run_times": ["r²SCAN+rVV10 relaxation, perturbation theory and Allen–Feldman sums in our DFT code (103 atoms): 3,758 s on 16 vCPUs (AMD EPYC)."]}